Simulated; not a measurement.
{"formula": "PtInTeO6", "space_group": "P4_2nm", "property": "orbital make-up of the electronic states", "method": {"name": "r²SCAN, with Löwdin's projections of the states", "program": "our DFT code", "known_error": "In our tests on 61 crystals, our DFT code and VASP agreed within 0.05 eV on a centre and 1 point on a share nine times in ten, but another choice of orbitals often changes a share by 10 to 60% of itself, and typically moves a centre by 0.1 eV, or by 0.3 for an early metal's d and 0.7 for a metal's p."}, "notes": ["Our DFT code projects the states on free atoms' orbitals, made orthogonal by Löwdin's method, and our own script averages over energy, so counts and shares are approximate.", "A shell's centre is the mean energy of the middle 80% of its filled states, over all its element's atoms, and its marks are the means around their 10% and 90% points. Its count includes its share of the bonds, so a formally empty shell has one too.", "What a shell has below the lowest energy that is counted, as in the 2s bands of N, O and F, is left out, so its count can be short.", "Energies are from the Fermi level, and states are counted down to −12 eV, or −17 for In 5s and Te 5s. A shell may have gaps between its marks, so its centre is a mean and needn't be a level. Weight in a distant band can pull a mark far out, and the centre too.", "Densities of states are of both spins, and are converged to about 5%, except beside narrow peaks and in dips. Those at the Fermi level are averaged over about 0.1 eV, so beside a steep edge they take in its tail.", "The rest of the states lies in shells that aren't named, such as most elements' outer s, or in no orbital, as between the atoms. Most metals' empty p shells aren't projected on, so their neighbours' counts and shares take in part of that weight.", "These states are calculated without spin–orbit coupling, which would split In 5p, Pt 5d and Te 5p."], "values": {"filled_shells": {"Pt 5d": {"electrons_per_atom": 7.6, "centre_eV": -4.63, "lower_mark_eV": -8.0, "upper_mark_eV": -1.7}, "In 5s": {"electrons_per_atom": 0.5, "centre_eV": -7.22, "lower_mark_eV": -9.3, "upper_mark_eV": -3.2}, "In 5p": {"electrons_per_atom": 0.7, "centre_eV": -5.74, "lower_mark_eV": -8.2, "upper_mark_eV": -2.9}, "Te 5s": {"electrons_per_atom": 1.1, "centre_eV": -10.63, "lower_mark_eV": -12.9, "upper_mark_eV": -0.9}, "Te 5p": {"electrons_per_atom": 1.4, "centre_eV": -7.48, "lower_mark_eV": -8.9, "upper_mark_eV": -4.2}, "O 2p": {"electrons_per_atom": 4.8, "centre_eV": -4.91, "lower_mark_eV": -8.0, "upper_mark_eV": -2.5}}, "states_at_the_fermi_level_per_eV_per_atom": 0.17, "mean_states_per_eV_per_atom_in_ranges_from_the_fermi_level": {"−1.5 to 0 eV": 0.085, "−0.3 to 0 eV": 0.16, "0 to 0.3 eV": 0.23, "0 to 1.5 eV": 0.26}, "shares_at_the_fermi_level_percent": {"O 2p": 45, "Pt 5d": 21, "Te 5s": 17, "In 5p": 2, "In 5s": 2, "Te 5p": 2, "the rest": 12}, "states_at_the_fermi_level_per_eV_per_atom_of_its_element": {"Pt 5d": 0.32, "In 5s": 0.026, "In 5p": 0.03, "Te 5s": 0.26, "Te 5p": 0.026, "O 2p": 0.11}}, "structure": {"cell": {"a": 4.785, "c": 9.613}, "sites": [["Pt", "2a", 0, 0, 0], ["In", "2a", 0, 0, 0.3343], ["Te", "2a", 0, 0, 0.6655], ["O", "4c", 0.1821, 0.1821, 0.8333], ["O", "4c", 0.197, 0.197, 0.1614], ["O", "4c", 0.198, 0.198, 0.5097]], "relaxed_in": "r²SCAN", "starting_structure": "a calculated one from the Alexandria database"}, "ground_state": {"method": "r²SCAN", "program": "our DFT code", "energy_above_hull_meV_per_atom": 115, "magnetic_order": "none"}, "notes_on_the_results": {"notes": ["Within 1.5 eV of the Fermi level the density of states, per eV and atom and averaged over about 0.1 eV, is highest (0.63) at +1.05 eV. It stays above half of that from +0.83 to +1.23 eV. Within 1.5 eV of the Fermi level it is lowest (0.005) at −1.25 eV."]}, "run_times": {"this_property": ["Our DFT code, r²SCAN single point with density of states (18 atoms, 256 k-points, 1,372-point k-mesh for the density of states): 43 s on 16 vCPUs (AMD EPYC)."]}}